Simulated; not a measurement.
{"formula": "Pd2Pt8Zn", "space_group": "C2/m", "property": "Bader charges", "method": {"name": "r²SCAN, with Bader's analysis of the density", "program": "our DFT code", "known_error": "In our tests on over 100 crystals, our DFT code's and VASP's mean charges of an element differed by 0.01 e in the median, and by about 0.3 e at most, in perchlorates, where our DFT code's match a calculation with all the electrons."}, "notes": ["A Bader charge is not an oxidation state: in a salt it's usually smaller, and in an alloy it also counts how the atoms share the space.", "Our own script averages the atoms' charges, and gives any maximum of the density on a bond between two like atoms of a non-metal or metalloid to those atoms.", "Electrons between the atoms, as in an electride, count as an atom's unless the density has a maximum there.", "The values leave out spin–orbit coupling."], "structure": {"cell": {"a": 14.165, "b": 3.898, "c": 6.207, "beta": 105.3}, "sites": [["Pd", "4i", 0.2762, 0, 0.3669], ["Pt", "4i", 0.0901, 0, 0.4409], ["Pt", "4i", 0.1802, 0, 0.9122], ["Pt", "4i", 0.3668, 0, 0.8249], ["Pt", "4i", 0.4549, 0, 0.2731], ["Zn", "2a", 0, 0, 0]], "relaxed_in": "r²SCAN", "starting_structure": "a calculated one from the Alexandria database"}, "values": {"mean_charges_e": {"Pd": 0.13, "Pt": -0.13, "Zn": 0.81}, "mean_basin_volumes_Å3": {"Pd": 13.9, "Pt": 16.0, "Zn": 9.6}}, "ground_state": {"method": "r²SCAN", "program": "our DFT code", "energy_above_hull_meV_per_atom": 9, "magnetic_order": "none"}, "run_times": {"this_property": ["Our DFT code, r²SCAN single point with Bader charges (11 atoms, 600 k-points): 37 s on 16 vCPUs (Intel Xeon)."]}}